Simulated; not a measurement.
{"formula": "SrScS2F", "space_group": "P4/mmm", "property": "spin–orbit splittings at the band edges", "method": {"name": "r²SCAN with spin–orbit coupling", "program": "dft", "known_error": "In our tests on 11 semiconductors with no atom heavier than tellurium, r²SCAN's split-off energies were typically 5% under the measured ones (in Carrier and Wei, arXiv:cond-mat/0403409), while its gaps are usually too narrow, and its spin splittings have had only one test against measurement (Sakano et al., arXiv:1205.3005)."}, "notes": ["The bands, and so the gap, were made self-consistent with spin–orbit coupling, with no atom moved.", "The crystal has an inversion, which with time reversal keeps every level twofold, so no band's spins are split.", "The remaining notes are on the crystal's structure and ground state.", "The gap in r²SCAN is typically 20 to 30% too narrow, by our tests."], "values": {"r²SCAN_gap_without_the_coupling_eV": 1.58, "r²SCAN_gap_with_the_coupling_eV": 1.58, "valence_top_at": "A", "conduction_bottom_at": "Γ", "valence_spin_splitting_meV": 0, "valence_spin_splitting_coefficient_α_eV_Å": 0, "conduction_spin_splitting_meV": 0, "conduction_spin_splitting_coefficient_α_eV_Å": 0}, "structure": {"cell": {"a": 5.049, "c": 4.056}, "sites": [["Sr", "1a", 0, 0, 0], ["Sc", "1d", 0.5, 0.5, 0.5], ["S", "2e", 0, 0.5, 0.5], ["F", "1c", 0.5, 0.5, 0]], "relaxed_in": "r²SCAN", "starting_structure": "a calculated one from the Alexandria database"}, "ground_state": {"method": "r²SCAN", "program": "dft", "energy_above_hull_meV_per_atom": 60, "magnetic_order": "none"}, "notes_on_the_results": {"notes": ["Without the coupling, neither edge is a threefold level that lies clear of the other bands, so no split-off energy is given."]}, "run_times": {"this_property": ["r²SCAN+SOC single point with band energies (5 atoms, 96 k-points, with a search for the band edges over many further k-points): 6 s on 16 vCPUs (AMD EPYC)."]}}